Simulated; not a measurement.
{"formula": "CuZn3Se4", "space_group": "P-43m", "property": "band gap", "method": {"name": "HSE06, without phonons or spin–orbit coupling", "program": "dft", "known_error": "In our tests HSE06 left no gap in two magnets that are measured to have one of about 1 eV or more."}, "notes": ["The calculation keeps the crystal's symmetry, so it could miss a gap that needs orbitals or charges to order, or atoms to pair."], "caution": "The crystal's structure or ground state is in some doubt; see the notes after the results.", "structure": {"cell": {"a": 5.61}, "sites": [["Cu", "1a", 0, 0, 0], ["Zn", "3c", 0, 0.5, 0.5], ["Se", "4e", 0.2462, 0.2462, 0.2462]], "relaxed_in": "r²SCAN", "starting_structure": "a calculated one from the Alexandria database"}, "values": {"band_gap_eV": 0.0, "sizes_of_the_largest_moments_within_atomic_spheres_μB": {"Cu": 0.19}}, "ground_state": {"method": "r²SCAN", "program": "dft", "energy_above_hull_meV_per_atom": 49, "band_gap_eV": 0.0, "magnetic_order": "antiferromagnetic", "kind_of_order_is_decided_in_this_method": false}, "notes_on_the_results": {"notes": ["The remaining notes are on the crystal's structure and ground state.", "The magnetic order is undecided, since the lowest states are too close to rank with confidence. Only some starts reach its moments, and DFT often gives such a metal moments that the real one lacks, so this one's may not be real."]}, "run_times": {"this_property": ["HSE06 single point with band energies (16 atoms, 4×4×4 k-mesh, bands at 1 k-point, spin-polarised): 69 s on 32 vCPUs (Intel Xeon).", "PBEsol+U single point (16 atoms, 2×2×2 k-mesh, spin-polarised): 7 s on 4 vCPUs (Intel Xeon).", "HSE06 single point (16 atoms, 4×4×4 k-mesh, spin-polarised): 2.6 min on 16 vCPUs (Intel Xeon).", "Together these used 79 vCPU-minutes."]}}